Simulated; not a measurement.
{"formula": "Tl3PbCl5", "space_group": "P4_1", "property": "electronic permittivity and Born charges", "method": {"name": "HSE06 perturbation theory, with the ions held, on the structure from r²SCAN+rVV10", "program": "dft", "known_error": "In our tests of HSE06 on 19 crystals without moments, the electronic permittivity was typically 2% from the measured one, and at worst 35% too low."}, "notes": ["The indices and the reflectance, at normal incidence, hold well below the gap and above the vibrations, and the polarisability is by Clausius and Mossotti's relation. A single permittivity is a mean over directions, and the single index and the reflectance follow from the mean electronic permittivity. The principal indices are listed lowest first, and the birefringence is their spread.", "Tensors have x along a and y in the plane of a and b, and a Born tensor is that of the atom at its site's listed position, with a row for each direction of the field. An element's sites are numbered in the structure's order.", "The structure's stability wasn't tested in HSE06.", "The values leave out spin–orbit coupling.", "The remaining notes are on the crystal's structure and ground state.", "Without spin–orbit coupling, the gap in r²SCAN+rVV10 of a halide of Tl or Pb is typically about 10% too narrow.", "With spin–orbit coupling a gap in r²SCAN+rVV10 is usually too narrow, so it needn't be nearer the real one than the gap without."], "caution": "Some of these results are doubtful; see the notes after them.", "values": {"electronic_permittivity": 4.45, "refractive_index": 2.11, "principal_refractive_indices": [2.103, 2.103, 2.12], "birefringence": 0.017, "reflectance_below_the_gap": 0.127, "electronic_polarisability_Å3_per_formula_unit": 32.8, "electronic_permittivity_tensor": [[4.42, 0, 0], [0, 4.42, 0], [0, 0, 4.49]], "born_charges_e": [{"site": "Tl1", "mean": 1.95, "tensor": [[2.2, 0.21, -0.19], [0.17, 1.66, -0.06], [-0.13, -0.07, 1.98]]}, {"site": "Tl2", "mean": 1.95, "tensor": [[1.89, 0, 0.2], [-0.07, 1.98, 0.29], [0.24, 0.31, 1.98]]}, {"site": "Tl3", "mean": 1.95, "tensor": [[2.2, -0.28, -0.07], [-0.19, 1.85, 0.04], [-0.06, 0.12, 1.79]]}, {"site": "Pb", "mean": 3.51, "tensor": [[3.26, 0.17, -0.04], [0.21, 3.52, -0.34], [0.03, -0.4, 3.75]]}, {"site": "Cl1", "mean": -1.86, "tensor": [[-2.1, -0.12, -0.14], [-0.19, -1.99, 0.03], [-0.09, 0.16, -1.48]]}, {"site": "Cl2", "mean": -1.88, "tensor": [[-1.79, -0.26, 0], [-0.22, -1.69, 0.07], [0.03, 0.05, -2.17]]}, {"site": "Cl3", "mean": -1.94, "tensor": [[-1.93, -0.01, 0.01], [0.01, -1.88, 0.13], [0.07, 0.14, -2.0]]}, {"site": "Cl4", "mean": -1.92, "tensor": [[-2.07, 0.11, 0.14], [0.15, -1.91, 0.19], [0.12, 0.14, -1.8]]}, {"site": "Cl5", "mean": -1.75, "tensor": [[-1.68, -0.33, -0.02], [-0.38, -1.53, -0.31], [0, -0.35, -2.05]]}]}, "structure": {"cell": {"a": 8.372, "c": 14.654}, "sites": [["Tl", "4a", -0.0007, 0.1819, 0], ["Tl", "4a", 0.1245, 0.3194, 0.5804], ["Tl", "4a", 0.1835, 0.3679, 0.2694], ["Pb", "4a", 0.2975, 0.5025, 0.8446], ["Cl", "4a", 0.0154, 0.3348, 0.7988], ["Cl", "4a", 0.0385, 0.8055, 0.9018], ["Cl", "4a", 0.1762, 0.6515, 0.6716], ["Cl", "4a", 0.1914, 0.4846, 0.0526], ["Cl", "4a", 0.3664, 0.5182, 0.4555]], "relaxed_in": "r²SCAN+rVV10", "starting_structure": "a measured one from the Crystallography Open Database"}, "ground_state": {"method": "r²SCAN+rVV10", "program": "dft", "energy_above_hull_meV_per_atom": 5, "magnetic_order": "none"}, "notes_on_the_results": {"notes": ["Those differ slightly, which adds to the error of any difference between the runs, and can by itself fail a check.", "The field's k-mesh was a little too coarse. So HSE06's response is corrected by two thirds of the change that r²SCAN shows from that mesh to a converged one, since HSE06's electronic permittivity changed by about that share in our tests. Uncorrected, the mean electronic permittivity is 4.40.", "The remaining notes are on the crystal's structure and ground state.", "Another structure of this formula, one from the Materials Project in space group P2_12_12_1, lies 5 meV per atom below the crystal.", "The ground state's band edges weren't searched for again with spin–orbit coupling, so its gap with that may be too wide."]}, "run_times": {"this_property": ["HSE06 single point (36 atoms, 4 k-points): 16 s on 16 vCPUs (AMD EPYC).", "HSE06 DFPT permittivity and Born charges with their ground state (36 atoms, 4 k-points): 12 min on 32 vCPUs (AMD EPYC).", "r²SCAN DFPT permittivity and Born charges with their ground state (36 atoms, 4 k-points): 79 s on 16 vCPUs (AMD EPYC).", "r²SCAN DFPT permittivity and Born charges with their ground state (36 atoms, 8 k-points, further k-points of its own for the field's response): 22 s on 16 vCPUs (AMD EPYC).", "Together these used 6.8 vCPU-hours."]}}